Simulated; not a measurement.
{"formula": "FeTi4S8", "space_group": "C2/m", "property": "magnetic ordering temperature, exchange couplings and magnons", "method": {"name": "r²SCAN linear response, with a classical Monte Carlo", "program": "The DFT code and UppASD 6.0.2"}, "notes": ["The spins are turned slightly, with all the electrons free to relax, and the energy is mapped on E = −Σ J e·e over pairs of unit vectors, so a positive J favours parallel spins.", "The Curie–Weiss temperature is much rougher than an ordering temperature, and can have the wrong sign where couplings compete.", "A coupling's neighbours are the number of such pairs that an atom of its first site has, on average.", "An element's sites are numbered as they come in the structure.", "The remaining notes are on the crystal's structure and ground state.", "Without a U, r²SCAN can turn an insulating sulfide or selenide with moments into a metal, as r²SCAN did GaV₄S₈ in our tests, though most such metals had no gap in HSE06 either.", "r²SCAN can give a metal moments that are too large, or that the real one lacks, and can choose the wrong order."], "values": {"curie_temperature_K": null, "mean_field_temperature_K": 178, "curie_weiss_temperature_K": 178, "model_keeps_the_order": true, "magnon_bandwidth_meV": 72, "mean_spins_with_what_they_induce_μB": {"Fe": 2.37}, "chief_couplings": [{"pair": "Fe–Fe", "distance_Å": 6.7, "neighbours": 4, "J_meV": 8.3}, {"pair": "Fe–Fe", "distance_Å": 6.86, "neighbours": 4, "J_meV": 2.2}, {"pair": "Fe–Fe", "distance_Å": 6.86, "neighbours": 2, "J_meV": -1.1}, {"pair": "Fe–Fe", "distance_Å": 8.22, "neighbours": 2, "J_meV": -0.9}, {"pair": "Fe–Fe", "distance_Å": 8.31, "neighbours": 2, "J_meV": 5.5}, {"pair": "Fe–Fe", "distance_Å": 10.71, "neighbours": 4, "J_meV": 0.8}, {"pair": "Fe–Fe", "distance_Å": 13.71, "neighbours": 4, "J_meV": -0.7}]}, "structure": {"cell": {"a": 11.511, "b": 6.866, "c": 8.222, "beta": 133.82}, "sites": [["Fe", "2a", 0, 0, 0], ["Ti", "4h", 0, 0.2598, 0.5], ["Ti", "4i", 0.2551, 0, 0.0063], ["S", "4i", 0.0356, 0, 0.3311], ["S", "4i", 0.4589, 0, 0.6674], ["S", "8j", 0.209, 0.2482, 0.1684]], "relaxed_in": "r²SCAN", "starting_structure": "a calculated one from the Materials Project"}, "ground_state": {"method": "r²SCAN", "program": "dft", "energy_above_hull_meV_per_atom": 0, "magnetic_order": "ferromagnetic"}, "notes_on_the_results": {"notes": ["In this calculation it is a metal. The moments on Ti1 (0.22 μB) and Ti2 (0.25 μB) count as induced, and not as spins. Induced moments are by Hirshfeld's partitioning.", "All of one atom's couplings add up to: Fe +46.1 meV. The model fades them out between 12 and 24 Å, and each sum is of the faded ones, though the chief couplings are given whole.", "In the model this order is stable against every small turn, so no spiral, canting or other order lies lower.", "In a classical Monte Carlo (UppASD) it orders at 115 K, against 178 K in mean field. In one direction the order has next to no stiffness, so the Monte Carlo's figure depends much on the shape of the sample that was simulated, and isn't given as a value.", "The magnons are from linear spin-wave theory without anisotropy, and the long waves' energy doesn't go as the square of their wavevector, so no stiffness is given for them. The higher magnons would be broadened by the electrons' spin flips.", "The response is on a k-mesh of 360 points, with a smearing of 0.1 eV.", "A metal's distant couplings converge slowly. In our test on 142 metals of up to 16 atoms, by the force theorem, a k-mesh 1.5 times as fine, with the couplings faded out by 36 Å, changed the mean-field temperature by a median 1%. It changed those stiffnesses and magnon speeds that we would give as values by a median 3%, and one in ten by over 14%, and it reversed the order's stability against small turns in 9 of the metals."]}, "run_times": {"this_property": ["r²SCAN single point (13 atoms, 4×4×4 k-mesh, spin-polarised, light settings): 25 s on 4 vCPUs (AMD EPYC).", "r²SCAN single point with exchange couplings (13 atoms, 360 k-points, spin-polarised): 9.5 min on 8 vCPUs (Intel Xeon).", "UppASD, classical Heisenberg Monte Carlo temperature scan with the model's ground state and spin waves (1 spin and 125 couplings per cell, supercells of some thousands of spins): 3.4 min on 2 vCPUs (AMD EPYC).", "Together these used 84 vCPU-minutes."]}}